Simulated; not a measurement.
{"formula": "La2InGa2", "space_group": "P4/mbm", "property": "plasma frequency and Fermi velocity", "method": {"name": "r²SCAN", "program": "The DFT code and BoltzTraP2 26.3.1", "known_error": "In our tests on 28 metals, its plasma frequencies missed the measured ones by 13% in the median and were mostly too high, most of all in the magnets Fe and FeSn, at 1.7 and 2.6 times the measured."}, "notes": ["BoltzTraP2 interpolated the bands from 210 irreducible k-points. The sums over the Fermi surface are at 300 K, without spin–orbit coupling. The plasma frequency is Drude's, unscreened. All electrons are taken to have one mean free path λ, which isn't calculated. Correlations that make electrons heavier are left out."], "caution": "The crystal's structure or ground state is in some doubt; see the notes after the results.", "structure": {"cell": {"a": 7.507, "c": 4.706}, "sites": [["La", "4g", 0.1747, 0.6747, 0], ["In", "2b", 0, 0, 0.5], ["Ga", "4h", 0.3778, 0.8778, 0.5]], "relaxed_in": "r²SCAN", "starting_structure": "a calculated one from the Alexandria database"}, "values": {"plasma_frequency_eV": 2.66, "rms_fermi_velocity_1e5_m_per_s": 3.2, "resistivity_times_mean_free_path_1e-16_ohm_m2": 24.3, "lowest_plasma_frequency_eV": 2.66, "highest_plasma_frequency_eV": 2.67, "resistivity_times_mean_free_path_along_best_axis_1e-16_ohm_m2": 22.0, "resistivity_times_mean_free_path_along_worst_axis_1e-16_ohm_m2": 25.6}, "ground_state": {"method": "r²SCAN", "program": "dft", "energy_above_hull_meV_per_atom": 42, "magnetic_order": "none"}, "notes_on_the_results": {"notes": ["The plasma frequency is 2.66 eV in the ab plane and 2.67 along c, with a root mean square of 2.66. On their own k-mesh, these sums have 0.70 states per eV and atom at the Fermi level.", "The resistivity times λ is 25.6 × 10⁻¹⁶ Ω m² in the ab plane and 22.0 along c, with a harmonic mean of 24.3.", "The remaining notes are on the crystal's structure and ground state.", "Another structure of this formula, one from Alexandria in space group Cmmm, lies 18 meV per atom below the crystal."]}, "run_times": {"this_property": ["r²SCAN single point with band energies (10 atoms, 160 k-points, bands at 40 k-points): 18 s on 4 vCPUs (AMD EPYC).", "r²SCAN single point with band energies, 4 runs (10 atoms, 160 k-points): from 6 s (bands at 90 k-points) to 11 s (bands at 320 k-points) on 16 vCPUs (AMD EPYC), summing to 34 s.", "BoltzTraP2, band interpolation and Boltzmann transport, 3 runs (10 atoms, 8 bands): from 2 s (40 irreducible k-points) to 3 s (210 irreducible k-points) on 4 vCPUs (Intel Xeon), summing to 8 s.", "Together these used 11 vCPU-minutes."]}}